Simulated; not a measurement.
{"film": "amorphous In–Ga oxide (In:Ga = 3:1)", "defect": "one added H", "series": "Added H atoms in amorphous In–Ga oxide (In:Ga = 3:1), from site to site", "method": "Plane-wave PAW DFT in our DFT code, at the one k-point (¼, ¼, ¼) and at the film's own fixed lattice. r²SCAN found the structures, with the middle of a smooth cutoff at 330 eV in the searches and then at 540 eV. HSE06, DD-PBE0 and HISS are single points at those structures, at 510 eV. DD-PBE0 has 1/ε∞ = 0.255 of exact exchange, by the film's calculated ε∞, and HISS is a double range-separated hybrid. An even number of electrons was relaxed without spin, and then tested for a lower magnetic state in r²SCAN, but in the hybrids only at saddles with a narrow gap. \"HSE06, relaxed\" is no single point, but has each structure converged again in HSE06. At each charge DFT relaxed starting structures about the site, and for a full shell that stayed there a learned potential proposed more. The lowest form at the site was taken, which needn't be the lowest in the cell. Where hops were searched, it then settled, step by step, into any lower minimum that it reaches with its electrons kept, either over less than 0.2 eV or, if that minimum is no hop away, by a way no higher than its lowest hop. Values are for the settled form unless they say otherwise. H was searched throughout one sphere, of radius 3.5 Å about an O, so its forms lie at different places. At +1 it's a hydroxyl. At −1 it was searched as H⁻ on metal, and separately as a hydroxyl beside two electrons that metals trap within 4.2 Å of the H, and a level takes the lower of those in each method unless it says otherwise. That second search mostly began by drawing two metals together as the O between them made way. It had no learned potential, hops or settling, so how fast its form arises is unknown, and charge 0 wasn't started from it. A formation energy has the Fermi level at the conduction edge, counts O from ½O₂ and H from ½H₂ at rest, and has Kumagai and Oba's correction for a charge's images. A level (q/q′) is the Fermi level at which those charges tie. Levels are counted from the same method's conduction edge in the perfect cell, with its atoms at rest, so a negative one is in the gap and a positive one in the band. That edge is at Γ, from a 2×2×2 mesh. Electrons that spread over more than a quarter of the atoms are the band's, and give no value. Atoms' shares and charges, lengths and harmonic wavenumbers are r²SCAN's. A free energy adds the ideal gas and three modes for each atom that comes or goes, and no other change in the film's vibrations or edges. To see whether the glass itself had relaxed, each full shell's form was undone, with any missing O put back in the best of up to 25 holes. A form one hop away wasn't, and may include such a gain. It's the end of one of the lowest few hops, and others may end lower. In, Ga and Zn count as bonded to O within 2.65, 2.35 and 2.5 Å, and to H within 2.45, 2.2 and 2.25. A bond to O is broken or made if it passes that by 0.15 Å on both sides. Coordinates are in Å from the O, the vacant site, the H or the middle of two H.", "film's_making": "The film is modelled by 8 cubic, periodic and stoichiometric cells of 180 atoms, with no surface and no hydrogen of their own. A learned potential cooled each from a melt, at 10 K/ps from 1,900 to 700 K, at no pressure. r²SCAN relaxed the cells to zero pressure, though a cube keeps a shear stress of about 1 GPa, and aged them: it put a vacancy (neutral, and +2) or a proton at each O, or a hydride beside each metal atom, relaxed, undid that and relaxed again, and kept any form that was over 0.04 eV lower with no O–O or metal–metal bond. A wider search can still find lower ones. A sputtered or ALD film isn't made so, and its structure may differ.", "known_errors": "At 34 sites r²SCAN's search was repeated with twice the effort and another seed. Of their 60 forms, 49 kept their energy within 0.05 eV. Seven came out lower, by up to 0.4 eV (about 30% of r²SCAN's gap), and four higher, by up to 0.75. Forms in five compositions were relaxed again in cells eight times as large, in r²SCAN at the lower cutoff and with no new search. Some bare vacancies then gave their electrons to the band, and fell by 0.4 to 1.5 eV (30% of r²SCAN's gap or more), so the small cell can hold forms that a film wouldn't. They were all three neutral ones whose filled level lay within 0.3 eV of the conduction edge, three of 13 from there to 0.7, and seven of nine at +1 within 0.6, but none of 13 deeper forms. With electrons kept at the defect, 39 levels moved by 0.05 eV (root mean square; 4% of that gap), and 81 formation energies by 0.06, but 20 others, in which more than five atoms move over 0.5 Å, by 0.18 (15%). At the same structures, 16 r²SCAN levels differed in VASP by 0.04 eV, and 40 formation energies by 0.07 (root mean squares; 3 and 5% of the gap). From each method's conduction edge, 29 levels lay on average 0.57 eV higher in r²SCAN than in the RPA with G₀W₀'s edge, and 0.40 higher in HSE06 (19 and 14% of G₀W₀'s gap). DD-PBE0's and HISS's differed from the RPA's by 2 and 5% of it (root mean squares), though their gaps are 17% wider. Those tests were made before the hydroxyl was searched at −1. With about twice the starts its energy stayed within 0.05 eV at 17 of 24 sites, fell at six, by up to 0.3 eV (about 25% of r²SCAN's gap), and rose at one, by 0.4. A site then also starts from the whole cell's other minima, which lowered about one in eight, by a median of 0.3 eV and up to 1.2. Others may be missed by as much. In cells eight times as large, 20 forms with two electrons trapped beside one H were relaxed again too. Five of the nine whose filled level lay over r²SCAN's conduction edge or within 0.3 eV of it gave them to the band, but none of 11 deeper ones. With their electrons kept, their levels moved by 0.05 eV (root mean square; 3% of r²SCAN's gap). With the hydroxyl, 13 r²SCAN levels differed in VASP by 0.02 eV (2% of the gap), and 11 lay on average 0.57 eV over the RPA's, HSE06's 0.36 over, DD-PBE0's 0.04 under and HISS's 0.06 over (19, 12, 1 and 2% of G₀W₀'s gap). The correction for images puts its whole charge at the H, which by a model of two point charges lowers its level by about 0.02 eV.", "lab_check": "We found no measured thermodynamic level or formation energy of this defect in an amorphous film, so those and their trends with composition are unchecked. r²SCAN and HSE06 make H a shallow donor in crystalline ZnO, In₂O₃ and β-Ga₂O₃, as H or muonium is observed to be, while DD-PBE0 and HISS put its (+1/−1) level 0.3 eV under β-Ga₂O₃'s conduction edge. In dense amorphous InGaZnO₄ each method makes the lowest H⁺ stabler than the lowest H⁻ up to the conduction edge, in all eight cells, and in HSE06 no neutral atom was stable at any of 58 sites, as measured carriers and muons imply. A hydroxyl beside two trapped electrons, which was searched after that check, is stabler than the cell's lowest H⁺ at the edge in one of them in DD-PBE0 and HISS, and in none in r²SCAN or HSE06. With no bar set, H⁻'s filled level there (at the 50 or so sites where it stood out from the valence band) was on average 27% shallower in HSE06 than a measured state that grows with H but may be OH's, and 3 to 6% deeper in HISS and DD-PBE0. Five of hydrogen's harmonic wavenumbers in crystalline ZnO and In₂O₃ were 5.3% from measured ones in r²SCAN (root mean square, with the stretches' anharmonicity taken out), which just misses our bar of 5%. HSE06's gap of amorphous InGaZnO₄ is 21% under measured ones, and DD-PBE0's and HISS's are 8 to 9% over.", "cell": {"atoms": "In54 Ga18 O108", "side_Å": 13.25, "film's_density_g/cm³": 6.51}, "site": "cell 8, site 176, an O that was chosen at random, apart from its cell's others", "cell's_gap_eV": {"r²SCAN": 1.32, "HSE06": 2.29, "DD-PBE0": 3.03, "HISS": 3.22, "HSE06, relaxed": 2.32}, "calculated_static_permittivity_in_the_correction": 15.0, "charges": [{"charge": "+1", "starting_structures": "59, of which 25 went to another place or bonding", "hydrogen_is": "a hydroxyl", "hydrogen": [{"nearest_O_Å": 0.972, "next_O_Å": 2.11, "between_those_O_Å": 2.94, "nearest_O's_metals": "In at 2.25 Å (6 O), In at 2.25 Å (6 O), In at 2.63 Å (6 O)", "Bader_charge_e": 0.57}], "from_the_chosen_site_Å": 0.99, "film's_change": {"furthest_move": "O by 0.39 Å", "bonds_broken": "1 Ga–O"}, "atoms_within_3.5_Å_xyz": "H 0.00 0.00 0.00; O 0.82 -0.38 0.36; O -1.31 1.64 0.24; O -1.90 -0.82 1.21; Ga -0.06 2.20 -1.09; O 0.52 0.86 -2.25; In -0.27 -2.04 1.39; In -0.99 0.94 2.19; In 2.00 -0.58 -1.55; O 1.37 2.64 0.02; O -2.24 -0.42 -2.13; In 2.48 1.42 1.32; In -3.18 -0.23 -0.25; O -0.21 -3.31 -0.48; O -0.14 -0.93 3.25; O 1.07 1.47 2.88", "H's_wavenumbers_cm⁻¹": [3607, 997, 758], "formation_energy_eV": {"r²SCAN": -1.05, "HSE06": -0.96, "DD-PBE0": -0.65, "HISS": -0.69, "HSE06, relaxed": -0.92}, "of_which_the_images'_correction_in_r²SCAN_eV": 0.08, "to_add_for_a_free_energy_eV": {"for its H, against 0.05 bar of H₂": {"100 °C": 0.45, "250 °C": 0.57}}}, {"charge": "0", "searched_without": "any start from the hydroxyl beside trapped electrons, which with one electron may be a form too, and the lowest", "starting_structures": "2, of which 2 gave electrons to the conduction band", "no_form": "r²SCAN found none here, and the hybrids weren't tried."}, {"charge": "−1", "searched_as": "H⁻ on metal", "starting_structures": "45, of which 8 went to another place or bonding and 18 gave electrons to the conduction band", "hydrogen_is": "H on metal", "hydrogen": [{"nearest_O_Å": 2.385, "its_metals": "In at 1.79 Å (4 O), Ga at 2.09 Å (4 O)", "Bader_charge_e": -0.42}], "from_the_chosen_site_Å": 4.2, "film's_change": {"furthest_move": "O by 0.83 Å", "move_over_0.5_Å": "1 O", "bonds_broken": "1 In–O and 1 Ga–O", "bonds_made": "2 In–O"}, "atoms_within_3.5_Å_xyz": "H 0.00 0.00 0.00; In 1.25 -0.63 -1.11; Ga -1.37 -1.47 0.59; O -1.72 -1.14 -1.21; O 2.31 -0.72 0.73; O 0.03 2.44 -0.99; O -1.88 -0.23 1.84; O 0.15 -2.48 0.98; In -0.85 2.44 0.89; O 0.27 0.40 -2.81; O 0.27 1.63 2.40; In -1.88 0.84 -2.07; O -2.64 1.55 -0.12; In 2.10 0.64 2.45", "H's_wavenumbers_cm⁻¹": [1510, 853, 736], "highest_filled_Kohn–Sham_level_with_over_8%_on_H,_where_near_or_over_the_valence_edge_eV": {"r²SCAN": -0.84, "HSE06": -1.63, "DD-PBE0": -2.35, "HISS": -2.41, "HSE06, relaxed": -1.75}, "formation_energy_eV": {"r²SCAN": 1.87, "HSE06": 1.73, "DD-PBE0": 1.4, "HISS": 1.33, "HSE06, relaxed": 1.68}, "of_which_the_images'_correction_in_r²SCAN_eV": 0.1, "to_add_for_a_free_energy_eV": {"for its H, against 0.05 bar of H₂": {"100 °C": 0.31, "250 °C": 0.43}}}, {"charge": "−1", "searched_as": "a hydroxyl beside two trapped electrons", "starting_structures": "95, of which 71 gave electrons to the conduction band, 2 trapped their charge elsewhere in the film and 8 went to another place or bonding. The structure given was relaxed from a minimum of another search in this cell", "hydrogen_is": "a hydroxyl", "hydrogen": [{"nearest_O_Å": 0.971, "next_O_Å": 2.2, "between_those_O_Å": 3.17, "nearest_O's_metals": "In at 2.15 Å (6 O), In at 2.49 Å (7 O)", "Bader_charge_e": 0.56}], "trapped_electrons": {"of_the_highest_filled_level": "In with 5 O has 15% (and gains 0.51 e), In with 5 O has 14% (and gains 0.40 e)", "closest_of_those_metals": "In–In at 2.90 Å, against 3.53 in the perfect film"}, "from_the_chosen_site_Å": 2.37, "film's_change": {"furthest_move": "O by 2.08 Å", "move_over_0.5_Å": "8 O, 2 In and 2 Ga", "bonds_broken": "7 In–O and 2 Ga–O", "bonds_made": "6 In–O and 2 Ga–O"}, "atoms_within_3.5_Å_xyz": "H 0.00 0.00 0.00; O -0.81 -0.16 -0.51; O 1.74 0.52 1.25; O 1.41 1.55 -1.34; In -2.27 0.49 0.92; O -0.63 2.18 1.32; O 0.66 -2.51 0.64; Ga 0.74 2.61 0.03; In 0.29 -0.10 -2.74; O -1.07 -0.24 2.56; In 0.94 -1.12 2.39; In 2.89 0.16 -0.52; O 1.93 -1.12 -1.95; In -0.69 -2.92 -0.96; O -1.33 -1.66 -2.57", "H's_wavenumbers_cm⁻¹": [3620, 973, 652], "trapped_electrons'_Kohn–Sham_level_eV": {"r²SCAN": 0.3, "HSE06": -0.02, "DD-PBE0": -0.64, "HISS": -0.31, "HSE06, relaxed": -0.54}, "formation_energy_eV": {"r²SCAN": 1.53, "HSE06": 1.54, "DD-PBE0": 1.25, "HISS": 1.54, "HSE06, relaxed": 1.43}, "of_which_the_images'_correction_in_r²SCAN_eV": 0.07, "relaxed_at_+1,_in_r²SCAN_at_the_lower_cutoff": {"over_the_form_given_at_+1_eV": 1.45, "film's_furthest_atom_from_its_first_place_Å": 1.99}}], "level_(+1/−1)_from_the_conduction_edge_eV": {"r²SCAN": 1.29, "HSE06": 1.25, "DD-PBE0": 0.95, "HISS": 1.01, "HSE06, relaxed": 1.18}, "that_level_with_each_form_at_−1_eV": {"searched as H⁻ on metal": {"r²SCAN": 1.46, "HSE06": 1.34, "DD-PBE0": 1.02, "HISS": 1.01, "HSE06, relaxed": 1.3}, "searched as a hydroxyl beside two trapped electrons": {"r²SCAN": 1.29, "HSE06": 1.25, "DD-PBE0": 0.95, "HISS": 1.12, "HSE06, relaxed": 1.18}}, "stable_charge_at_the_conduction_edge,_before_any_hop": {"r²SCAN": "+1", "HSE06": "+1", "DD-PBE0": "+1", "HISS": "+1", "HSE06, relaxed": "+1"}, "those_methods_agree_on_it": true, "notes": ["In the first form at −1, it settled outside the places or the bonding that were searched, and the values are for where it went.", "In the second form at −1, in r²SCAN and HSE06, the highest filled level lies over the conduction edge or within 0.3 eV of it, so in a larger cell the band may take its electrons.", "In the second form at −1, the film doesn't go back once the defect is undone, but in r²SCAN stays 1.66 eV over where it began."], "note_on_the_runs": "A run of rough relaxations has up to four, with the time of all and the steps of the longest.", "run_times": ["rough r²SCAN relaxations of a search, in our DFT code, 30 runs (180 to 181 atoms): 46 to 495 s each on 8 vCPUs (AMD EPYC, Intel Xeon).", "relaxations with a learned potential, and not DFT, 2 runs (181 atoms): 7 s each on one shared H100.", "rough r²SCAN relaxations of a search, in our DFT code, 30 runs (180 to 181 atoms): 124 to 2,706 s each on 4 vCPUs (AMD EPYC, Intel Xeon).", "r²SCAN relaxation and single point, in our DFT code, 5 runs (180 to 181 atoms): 186 to 485 s each on 8 vCPUs (AMD EPYC, Intel Xeon).", "single points in HSE06, DD-PBE0, HISS, with the search for lower states, in our DFT code (181 atoms): 957 s on 16 vCPUs (AMD EPYC).", "HSE06 relaxation and single point, in our DFT code (181 atoms): 498 s on 16 vCPUs (AMD EPYC).", "r²SCAN force constants by finite differences, in our DFT code, 3 runs (181 atoms): 306 to 434 s each on 8 vCPUs (AMD EPYC, Intel Xeon).", "single points in HSE06, DD-PBE0, HISS, with the search for lower states, in our DFT code, 3 runs (180 to 181 atoms): 45 to 55 s each on one H100.", "HSE06 relaxation and single point, in our DFT code, 3 runs (180 to 181 atoms): 25 to 31 s each on one H100.", "the molecule H₂ in each method, in our DFT code (2 atoms): 44 s on one H200.", "single points in r²SCAN, HSE06, DD-PBE0, HISS, with the search for lower states, in our DFT code (180 atoms): 147 s on one H100.", "single points in HSE06, with the search for lower states, in our DFT code (180 atoms): 44 s on one H100."]}